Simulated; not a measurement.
{"formula": "Hf4GaC2S", "space_group": "P-6m2", "property": "relaxed structure and formation energy", "method": {"name": "r²SCAN", "program": "dft", "known_error": "On alloys and other crystals with few anions or none in our tests, it missed measured formation enthalpies by 0.05 eV per atom and volumes by 1.5% on average. Its competing phases and elements may have used any of our builds. Put on one zero, their energies agreed within 0.13 meV per atom in nine of ten, but about one magnetic run in fifty ended in another state."}, "notes": ["A learned potential took the relaxation's first steps, and DFT finished it. No distortion of lower symmetry was looked for, except any that an order of spins or orbitals brings, so the crystal may be unstable against one.", "The values with spin–orbit coupling rest on a further run, with no atom moved. All the others leave it out.", "The hull is built from a list of measured and predicted phases of these elements, in the same method. Most of those were relaxed by a learned potential and then loosely by DFT, which in a few left the potential's cell as it was.", "In our tests the cohesive energies of 22 transition metals missed by 0.4 eV per atom on average, and a compound carries its elements' errors in proportion.", "The states at the Fermi level are averaged over about 0.1 eV.", "A label such as Hf1 counts that element's sites, in the structure's order.", "Our list of phases has no other structure of this formula, so none was compared."], "structure": {"cell": {"a": 3.331, "c": 12.949}, "sites": [["Hf", "2g", 0, 0, 0.3597], ["Hf", "2h", "1/3", "2/3", 0.171], ["Ga", "1a", 0, 0, 0], ["C", "2i", "2/3", "1/3", 0.2659], ["S", "1d", "1/3", "2/3", 0.5]], "relaxed_in": "r²SCAN", "before_relaxation": {"source": "a calculated one from the Open Quantum Materials Database", "space_group": "P-6m2", "cell": {"a": 3.333, "c": 13.027}, "sites": [["Hf", "2g", 0, 0, 0.3601], ["Hf", "2h", "1/3", "2/3", 0.1718], ["Ga", "1a", 0, 0, 0], ["C", "2i", "2/3", "1/3", 0.2655], ["S", "1d", "1/3", "2/3", 0.5]]}}, "values": {"formation_energy_eV_per_atom": -1.167, "energy_above_hull_meV_per_atom": 10, "cohesive_energy_eV_per_atom": 6.98, "band_gap_eV": 0.0, "states_at_fermi_level_per_eV_per_atom": 0.19, "unenhanced_sommerfeld_coefficient_mJ_per_K2_per_mol_of_atoms": 0.44, "density_g_per_cm3": 11.21, "volume_Å3_per_atom": 15.55, "magnetic_order": "none", "formation_energy_with_spin_orbit_eV_per_atom": -1.167, "band_gap_with_spin_orbit_eV": 0.0, "states_at_fermi_level_with_spin_orbit_per_eV_per_atom": 0.19, "dimensions_of_bonding": 3, "is_polar": false, "nearest_neighbours_Å": {"Hf–C": 2.27, "Hf–S": 2.65, "Hf–Ga": 2.93}, "neighbours": {"Hf1": "3 C at 2.27 Å, 3 S at 2.65 Å and 10 Hf (3 at 3.11, 6 at 3.33 and 1 at 3.63 Å) [HfC₃S₃ octahedron, angles 78 to 94°]", "Hf2": "3 C at 2.28 Å, 3 Ga at 2.93 Å and 9 Hf (3 at 3.11 and 6 at 3.33 Å)", "Ga": "6 Hf at 2.93 Å and 6 Ga at 3.33 Å [anticuboctahedron]", "C": "6 Hf (3 at 2.27 and 3 at 2.28 Å)", "S": "6 Hf at 2.65 Å"}, "lowest_mixture_of_other_formulas": [{"formula": "Hf2CS", "space_group": "P6_3/mmc", "share_of_atoms": 0.5, "formation_energy_eV_per_atom": -1.489, "structure_is_from": "the Materials Project"}, {"formula": "Hf3GaC2", "space_group": "P6_3/mmc", "share_of_atoms": 0.375, "formation_energy_eV_per_atom": -0.954, "structure_is_from": "Alexandria"}, {"formula": "HfGa", "space_group": "I4_1/amd", "share_of_atoms": 0.125, "formation_energy_eV_per_atom": -0.604, "structure_is_by_analogy": true}], "energy_above_that_mixture_meV_per_atom": 10}, "notes_on_the_results": {"notes": ["Through its 3 C and 3 S, Hf1 shares a face with 1 Hf, edges with 9 Hf, and corners with 9 Hf (Hf–C/S–Hf 137 to 180°). Through its 3 C, Hf2 shares edges with 3 Hf, and corners with 9 Hf (Hf–C–Hf 94 to 180°). That count leaves out Ga.", "The formation energy is relative to hcp Hf, α-Ga, graphite and orthorhombic S₈.", "The HfGa in the mixture lies 29 meV per atom below a measured form, which is in space group Pbcm (COD 1522450).", "No lower state came from starting with parallel spins."]}, "run_times": {"relaxation_and_ground_state": ["The learned potential PET-MAD, first guess at the structure, which DFT may not use (8 atoms): 15 s on 4 vCPUs (AMD EPYC).", "r²SCAN single point, 5 runs (8 atoms): from 12 s (98 k-points, spin-polarised) to 27 s (900 k-points) on 4 vCPUs (AMD EPYC), summing to 85 s.", "r²SCAN relaxation (8 atoms, 363 k-points, 5 steps): 21 s on 4 vCPUs (AMD EPYC).", "r²SCAN single point with band energies (8 atoms, 432 k-points, bands at 150 k-points): 35 s on 4 vCPUs (AMD EPYC).", "r²SCAN single point with density of states (8 atoms, 243 k-points, 1,944-point k-mesh for the density of states): 33 s on 4 vCPUs (AMD EPYC).", "r²SCAN+SOC single point with density of states (8 atoms, 243 k-points, 1,944-point k-mesh for the density of states): 24 s on 16 vCPUs (AMD EPYC).", "Together these used 19 vCPU-minutes."]}}